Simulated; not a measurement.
{"formula": "SrCaMnRuO6", "space_group": "P2_1", "property": "Bader charges", "method": {"name": "r²SCAN+U (U = 1.7 eV on Mn), with Bader's analysis of the density", "program": "our DFT code", "known_error": "In our tests on over 100 crystals, our DFT code's and VASP's mean charges of an element differed by 0.01 e in the median, and by about 0.3 e at most, in perchlorates, where our DFT code's match a calculation with all the electrons."}, "notes": ["A Bader charge is not an oxidation state: in a salt it's usually smaller, and in an alloy it also counts how the atoms share the space.", "Our own script averages the atoms' charges, and gives any maximum of the density on a bond between two like atoms of a non-metal or metalloid to those atoms.", "Electrons between the atoms, as in an electride, count as an atom's unless the density has a maximum there.", "The remaining notes are on the crystal's structure and ground state.", "r²SCAN+U can choose the wrong magnetic order, or give one to a crystal that really has none."], "caution": "The crystal's structure or ground state is in some doubt; see the notes after the results.", "values": {"mean_charges_e": {"Sr": 1.62, "Ca": 1.62, "Mn": 1.87, "Ru": 2.05, "O": -1.19}, "mean_basin_volumes_Å3": {"Sr": 14.9, "Ca": 11.4, "Mn": 7.4, "Ru": 9.8, "O": 12.1}}, "structure": {"cell": {"a": 5.506, "b": 5.547, "c": 7.593, "beta": 90.4}, "sites": [["Sr", "2a", 0.2451, 0, 0.0001], ["Ca", "2a", 0.2582, 0.0729, 0.4997], ["Mn", "2a", 0.2481, 0.5308, 0.7462], ["Ru", "2a", 0.2483, 0.5302, 0.2548], ["O", "2a", 0.0278, 0.2425, 0.7801], ["O", "2a", 0.0401, 0.2506, 0.2209], ["O", "2a", 0.1685, 0.5085, 0.5043], ["O", "2a", 0.3104, 0.5381, 0.9966], ["O", "2a", 0.461, 0.8085, 0.2966], ["O", "2a", 0.4704, 0.8179, 0.704]], "relaxed_in": "r²SCAN+U (U = 1.7 eV on Mn)", "starting_structure": "a calculated one from the Materials Project"}, "ground_state": {"method": "r²SCAN+U", "program": "our DFT code", "energy_above_hull_meV_per_atom": 19, "magnetic_order": "ferrimagnetic"}, "notes_on_the_results": {"notes": ["The remaining notes are on the crystal's structure and ground state.", "The crystal comes out as a metal with its U, which suits insulators: a U favours moments, and an order of charges or orbitals that would open a gap can be missed.", "The ground state leaves out spin–orbit coupling, which is strong on Ru, and can change or remove the moments, and with them the order and any gap."]}, "run_times": {"this_property": ["Our DFT code, r²SCAN+U single point with Bader charges (20 atoms, 392 k-points, spin-polarised): 2.4 min on 16 vCPUs (AMD EPYC)."]}}